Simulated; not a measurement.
{"formula": "RbTlB2Cl8", "space_group": "P-3", "property": "orbital make-up of the electronic states", "method": {"name": "r²SCAN+rVV10, with Löwdin's projections of the states", "program": "our DFT code", "known_error": "In our tests on 61 crystals, our DFT code and VASP agreed within 0.05 eV on a centre and 1 point on a share nine times in ten, but another choice of orbitals often changes a share by 10 to 60% of itself, and typically moves a centre by 0.1 eV, or by 0.3 for an early metal's d and 0.7 for a metal's p."}, "notes": ["Our DFT code projects the states on free atoms' orbitals, made orthogonal by Löwdin's method, and our own script averages over energy, so counts and shares are approximate.", "A shell's centre is the mean energy of the middle 80% of its filled states, over all its element's atoms, and its marks are the means around their 10% and 90% points. Its count includes its share of the bonds, so a formally empty shell has one too.", "Energies are from the valence-band top, and states are counted down to −17 eV. A shell may have gaps between its marks, so its centre is a mean and needn't be a level. Weight in a distant band can pull a mark far out, and the centre too.", "The shares of the highest filled and the lowest empty state are means over any states that are degenerate with them. Those within 0.3 eV can differ, since a flatter band nearby can outweigh that state.", "The rest of the states lies in shells that aren't named, such as most elements' outer s, or in no orbital, as between the atoms. Most metals' empty p shells aren't projected on, so their neighbours' counts and shares take in part of that weight.", "These states are calculated without spin–orbit coupling, which would split Rb 4p and Tl 6p.", "The remaining notes are on the crystal's structure and ground state.", "Without spin–orbit coupling, the gap in r²SCAN+rVV10 of a halide of Tl or Pb is typically about 10% too narrow.", "With spin–orbit coupling a gap in r²SCAN+rVV10 is usually too narrow, so it needn't be nearer the real one than the gap without."], "values": {"filled_shells": {"Rb 4p": {"electrons_per_atom": 6.0, "centre_eV": -8.75, "lower_mark_eV": -8.8, "upper_mark_eV": -8.7}, "Tl 6s": {"electrons_per_atom": 2.0, "centre_eV": -2.46, "lower_mark_eV": -3.9, "upper_mark_eV": -0.3}, "Tl 6p": {"electrons_per_atom": 0.6, "centre_eV": null, "lower_mark_eV": null, "upper_mark_eV": -0.7}, "B 2p": {"electrons_per_atom": 2.1, "centre_eV": null, "lower_mark_eV": null, "upper_mark_eV": -3.5}, "Cl 3p": {"electrons_per_atom": 5.3, "centre_eV": -1.61, "lower_mark_eV": -4.5, "upper_mark_eV": -0.2}}, "shares_within_0.3_eV_of_the_valence_band_top_percent": {"Cl 3p": 96, "Tl 6s": 3, "the rest": 1}, "shares_within_0.3_eV_of_the_conduction_band_bottom_percent": {"Tl 6p": 74, "Cl 3p": 7, "B 2p": 2, "the rest": 17}, "shares_of_the_highest_filled_state_percent": {"Cl 3p": 88, "Tl 6s": 11}, "shares_of_the_lowest_empty_state_percent": {"Tl 6p": 65, "B 2p": 4, "Cl 3p": 2, "the rest": 28}}, "structure": {"cell": {"a": 6.048, "c": 10.085}, "sites": [["Rb", "1a", 0, 0, 0], ["Tl", "1b", 0, 0, 0.5], ["B", "2d", "1/3", "2/3", 0.2912], ["Cl", "2d", "1/3", "2/3", 0.4744], ["Cl", "6g", 0.0298, 0.3905, 0.2307]], "relaxed_in": "r²SCAN+rVV10", "starting_structure": "a calculated one from the Alexandria database"}, "ground_state": {"method": "r²SCAN+rVV10", "program": "our DFT code", "energy_above_hull_meV_per_atom": 24, "magnetic_order": "none"}, "notes_on_the_results": {"notes": ["Part of Tl 6p lies far down, among the s bands, which pull its lower mark down to −15.1 eV, and can pull its centre too, which comes out at −3.91 eV, so neither is given as a value.", "Part of B 2p lies far down, among the s bands, which pull its lower mark down to −14.1 eV, and can pull its centre too, which comes out at −7.38 eV, so neither is given as a value.", "The highest energy at which Rb 4p holds most of the states is −8.69 eV, and the next band begins 2.30 eV above that."]}, "run_times": {"this_property": ["Our DFT code, r²SCAN+rVV10 single point with density of states (12 atoms, 75 k-points, 726-point k-mesh for the density of states): 20 s on 16 vCPUs (Intel Xeon)."]}}